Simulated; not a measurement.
{"reaction": "AlH3 → AlH + H2", "what": "Reductive elimination of H–H from aluminium trihydride, in the gas", "about": "Each species is calculated as one uncharged molecule in vacuum, in its lowest form found, whatever its form in a real solid, liquid or vapour. Molecules are chosen to fill series, and some have never been made.", "series": ["Reductive elimination of H–H from MH3, in the gas", "Reductive elimination of H–X from AlH2X, in the gas"], "method": {"program": "The DFT code, in Gaussian basis sets, with all electrons and scalar relativity (X2C).", "structures": "Shapes, conformers and spins were searched with the learned potential OrbMol-v2. The lowest few of each spin were then relaxed in PBE0-D3(BJ), which also gave the harmonic vibrations. That used x2c-TZVPPall on C and H, and the energies' basis on other atoms.", "energies": "Single points on those structures, each with a search for lower electronic states, in x2c-TZVPPall (quadruple zeta from K on) with added diffuse functions, and with no counterpoise correction. Open shells are unrestricted, and so is a singlet where that lowers it. Each species has the spin that is lowest in ωB97M-V, which is the main method. ωB97M(2) is a double hybrid.", "CCSD(T)": "On restricted Hartree–Fock orbitals, in x2c-TZVPPall, plus MP2's change on going to x2c-QZVPPall with added diffuse functions. Hf to Hg instead have cc-pwCVTZ-PP and cc-pwCVQZ-PP, with core potentials. The valence is correlated, with any shells just under it, and the rest is frozen. It isn't extrapolated to a complete basis.", "thermal_terms": "An ideal gas at 1 bar, of rigid rotors with PBE0-D3(BJ)'s unscaled harmonic vibrations. The entropy of modes under about 100 cm⁻¹ is damped by Grimme's formula. Only one conformer counts, so entropies and free energies of floppy molecules are rough. All the methods share these terms, and the spin–orbit shift.", "charges_and_bond_orders": "Intrinsic charges and spin populations come from the DFT code's own form of intrinsic atomic orbitals, and bond orders are Wiberg–Mayer indices in similar orbitals.", "spin_orbit_coupling": "Only degenerate radicals' first-order lowering is counted, from their PBE0 orbitals, or for a free atom from the DFT code's built-in PBE atom."}, "check_against_measurements": "This reaction counts as unchecked, as the check had too few cases like it. On 16 measured enthalpies of reductive elimination (of H2, CH4, SiH4 or a halogen, mostly from groups 13 and 14), ωB97M-V is off by a mean of 11 kJ/mol (3.7%), and passes the marks that were set beforehand.", "check_of_the_search": "Of 139 random reactions that were searched again, with 2.5 times the effort and other random starts, 0 of 263 species and 2 of 32 saddles came out over 4 kJ/mol lower. The largest fall in a barrier was 41 kJ/mol (13%). The reaction enthalpies moved by a mean of 0.1 kJ/mol (0.04%). That leaves out 1 whose repeat hadn't ended.", "products_less_reactants": {"enthalpy_at_298_K_kJ_per_mol": {"ωB97M-V": 120.3, "PBE0-D3(BJ)": 128.7, "r²SCAN-D4": 139.4, "ωB97M(2)": 122.6, "CCSD(T)": 119.6}, "agreement": "The 5 values agree on its sign. They span 20 kJ/mol, or 16% of ωB97M-V's.", "its_parts_kJ_per_mol": {"ωB97M-V electronic energy": 125.6, "spin–orbit shift": 0.0, "PBE0-D3(BJ) zero-point energy": -12.0, "heating to 298 K": 6.7}, "PBE0-D3(BJ)_entropy_at_298_K_J_per_mol_K": 111, "ωB97M-V_Gibbs_energy_at_1_bar_kJ_per_mol": {"298 K": 87, "500 K": 64, "700 K": 41}, "D3(BJ)_dispersion's_part_of_PBE0's_value_kJ_per_mol": 1.2}, "barrier": {"path": "One step, in the reactant's spin, in which a hydrogen moves from the centre to the ligand, which leaves. No other mechanism was searched, and one may be faster.", "search": "It's the lowest found in 48 tries with the learned potential OrbMol-v2, refined in PBE0-D3(BJ). It was followed downhill to both sides in PBE0-D3(BJ) too.", "check_against_measurements": "This reaction counts as unchecked, as the check had too few cases like it. A check on 9 measured activation energies (of β-hydride elimination from alkyls of B, Al and Ga, and of the decay of SiH4, Si2H6 and GeH4) missed its marks, as only 5 gave a saddle in PBE0. With ωB97M-V added for such saddles, 9 of the same cases give one, and ωB97M-V is off by a mean of 10 kJ/mol (6.3%), and most on Si2H6, whose saddle lies under its products. Its changes between like molecules are 83% off, and too few are clear for a verdict.", "from_the_separate_reactants_to_the_saddle_without_tunnelling": {"enthalpy_at_298_K_kJ_per_mol": {"ωB97M-V": 269.9, "PBE0-D3(BJ)": 251.7, "r²SCAN-D4": 245.8, "ωB97M(2)": 282.0, "CCSD(T)": 265.7}, "agreement": "The 5 values agree on its sign. They span 36 kJ/mol, or 13% of ωB97M-V's.", "its_parts_kJ_per_mol": {"ωB97M-V electronic energy": 279.6, "spin–orbit shift": 0.0, "PBE0-D3(BJ) zero-point energy": -10.1, "heating to 298 K": 0.3}, "PBE0-D3(BJ)_entropy_at_298_K_J_per_mol_K": 17, "ωB97M-V_Gibbs_energy_at_1_bar_kJ_per_mol": {"298 K": 265, "500 K": 261, "700 K": 258}, "D3(BJ)_dispersion's_part_of_PBE0's_value_kJ_per_mol": -0.1}, "saddle_in_PBE0-D3(BJ)": {"imaginary_wavenumber_cm⁻¹": 1209, "breaking": [{"bond": "Al–H", "length_Å": 1.779, "order": 0.85}, {"bond": "Al–H", "length_Å": 1.582, "order": 0.82}], "forming": [{"bond": "H–H", "length_Å": 1.461, "order": 0.13}], "moving_hydrogen's_intrinsic_charge_e": -0.1, "centre's_intrinsic_charge_e": 0.28, "atoms_Å": "Al 0.000 0.000 0.000; H -0.803 0.497 -1.260; H -0.423 -0.866 1.254; H -1.586 -0.708 0.385"}}, "rates": {"method": "Transition-state theory for this one path, with no tunnelling or recrossing. It's capped where the step or its reverse would outrun the collisions of hard spheres 5 Å across. It's the forward rate alone, in the high-pressure limit, so a small molecule at a reactor's pressure can be far slower, and a surface far faster. The rates aren't checked against measurements, and an error of 10 kJ/mol changes one 8-fold at 300 °C. The methods share their entropies, whose error can be tenfold too, and isn't in the spread.", "200 °C": {"log10_of_the_rate_per_s": {"ωB97M-V": -15.9, "PBE0-D3(BJ)": -13.9, "r²SCAN-D4": -13.3, "ωB97M(2)": -17.3, "CCSD(T)": -15.5}, "spread_across_methods_in_powers_of_ten": 4.0, "in_ωB97M-V": {"set_by": "the saddle", "ΔH_kJ_per_mol": 270, "log10_of_the_prefactor_of_exp(−ΔH/RT)_per_s": 13.9}}, "300 °C": {"log10_of_the_rate_per_s": {"ωB97M-V": -10.6, "PBE0-D3(BJ)": -9.0, "r²SCAN-D4": -8.4, "ωB97M(2)": -11.7, "CCSD(T)": -10.3}, "spread_across_methods_in_powers_of_ten": 3.3, "in_ωB97M-V": {"set_by": "the saddle", "ΔH_kJ_per_mol": 270, "log10_of_the_prefactor_of_exp(−ΔH/RT)_per_s": 13.9}}, "400 °C": {"log10_of_the_rate_per_s": {"ωB97M-V": -6.9, "PBE0-D3(BJ)": -5.5, "r²SCAN-D4": -5.0, "ωB97M(2)": -7.9, "CCSD(T)": -6.6}, "spread_across_methods_in_powers_of_ten": 2.8, "in_ωB97M-V": {"set_by": "the saddle", "ΔH_kJ_per_mol": 269, "log10_of_the_prefactor_of_exp(−ΔH/RT)_per_s": 14.0}}}, "species": [{"species": "AlH3", "name": "aluminium trihydride", "formula": "H3Al", "spin": "singlet", "starts_relaxed": {"by the learned potential": 16, "by DFT, until clearly higher": 3}, "in_PBE0-D3(BJ)": {"bonds_to_the_centre": [{"ligand": "H", "count": 3, "distances_Å": {"Al–H": 1.584}, "bond_order": 0.93, "relaxed_force_constant_N_per_m": 212, "ligand's_intrinsic_charge_e": -0.23}], "angles_degrees": {"H–Al–H": [120]}, "centre's_charge_e": {"intrinsic": 0.7, "Bader": 2.22}, "dipole_moment_D": 0.0, "highest_filled_level_eV": -8.57, "orbital_gap_eV": 6.8, "zero_point_energy_kJ_per_mol": 48.1, "entropy_at_298_K_J_per_mol_K": 208, "strongest_harmonic_infrared_bands_[cm⁻¹,km/mol]": [[702, 324], [785, 414], [1927, 516]], "atoms_Å": "Al 0.000 0.000 0.000; H 0.311 0.949 -1.230; H 1.128 -0.303 1.071; H -1.438 -0.645 0.160"}}, {"species": "AlH", "name": "aluminium monohydride", "formula": "HAl", "spin": "singlet", "spins_tried": ["singlet", "triplet"], "starts_relaxed": {"by the learned potential": 14, "by DFT, until clearly higher": 2}, "in_PBE0-D3(BJ)": {"bonds_to_the_centre": [{"ligand": "H", "count": 1, "distances_Å": {"Al–H": 1.665}, "bond_order": 0.94, "relaxed_force_constant_N_per_m": 153, "ligand's_intrinsic_charge_e": -0.26}], "centre's_charge_e": {"intrinsic": 0.26, "Bader": 0.78}, "dipole_moment_D": 0.12, "highest_filled_level_eV": -5.83, "orbital_gap_eV": 4.01, "zero_point_energy_kJ_per_mol": 9.8, "entropy_at_298_K_J_per_mol_K": 188, "strongest_harmonic_infrared_bands_[cm⁻¹,km/mol]": [[1635, 704]], "atoms_Å": "Al 0.000 0.000 0.000; H -1.273 0.524 0.938"}}, {"species": "H2", "name": "hydrogen", "formula": "H2", "smiles": "[H][H]", "spin": "singlet"}], "run_times": ["search over shapes, conformers and spins, with the learned potential OrbMol-v2, 3 runs (2 to 4 atoms): 10 to 13 s each on 4 vCPUs (AMD EPYC, Intel Xeon).", "PBE0-D3(BJ) relaxations and vibrations, in the DFT code, 3 runs (2 to 4 atoms): 3 to 22 s each on 4 vCPUs (AMD EPYC).", "single points in four functionals, with PBE0's charges and bond orders, in the DFT code, 4 runs (2 to 4 atoms): 10 to 20 s each on 4 vCPUs (AMD EPYC).", "CCSD(T) in a triple-zeta basis, and MP2 in a quadruple-zeta one, in the DFT code, 4 runs (2 to 4 atoms): 3 to 7 s each on 4 vCPUs (AMD EPYC).", "search for the saddle point, with the learned potential OrbMol-v2 (4 atoms): 77 s on 4 vCPUs (Intel Xeon).", "PBE0-D3(BJ) saddle search and vibrations, in the DFT code (4 atoms): 29 s on 4 vCPUs (AMD EPYC)."]}